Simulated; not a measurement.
{"formula": "SrAg6Ge2", "space_group": "P4/mmm", "property": "electric field gradients and quadrupole couplings", "method": {"name": "r²SCAN", "program": "dft", "known_error": "In our tests on 74 crystals, 83 quadrupole couplings of various elements lay typically 10% from the measured ones, and within 25% four times in five, though small ones can be far off."}, "notes": ["The gradients are for atoms at rest. Vzz is the tensor's principal value of largest size. A coupling is the size of eQVzz/h, for the isotope's tabulated quadrupole moment Q (Stone, IAEA, INDC(NDS)-0833, 2021). A site's number counts its element's sites in the structure's order."], "caution": "Some of these results are doubtful; see the notes after them.", "structure": {"cell": {"a": 4.468, "c": 8.897}, "sites": [["Sr", "1a", 0, 0, 0], ["Ag", "1b", 0, 0, 0.5], ["Ag", "1d", 0.5, 0.5, 0.5], ["Ag", "4i", 0, 0.5, 0.2989], ["Ge", "2h", 0.5, 0.5, 0.14]], "relaxed_in": "r²SCAN", "starting_structure": "a calculated one from the Alexandria database"}, "values": {"sites": {"Sr": {"Vzz_1e21_V_per_m2": 0.81, "asymmetry": 0.0, "isotope": "87Sr", "quadrupole_coupling_size_MHz": 5.98, "highest_NQR_line_MHz": 0.997}, "Ag1": {"Vzz_1e21_V_per_m2": 3.85, "asymmetry": 0.0}, "Ag2": {"Vzz_1e21_V_per_m2": 3.48, "asymmetry": 0.0}, "Ag3": {"Vzz_1e21_V_per_m2": 5.12, "asymmetry": 0.55}, "Ge": {"Vzz_1e21_V_per_m2": 7.25, "asymmetry": 0.0, "Vzz_axis": "along c (towards a neighbouring Ge)", "isotope": "73Ge", "quadrupole_coupling_size_MHz": 34.3, "highest_NQR_line_MHz": 5.72}}}, "ground_state": {"method": "r²SCAN", "program": "dft", "energy_above_hull_meV_per_atom": 29, "magnetic_order": "none"}, "notes_on_the_results": {"notes": ["By Löwdin's projections, Ge's p orbital along the axis of Vzz holds 0.93 electrons, and the two across it 1.15 each on average. These counts move charge from anions to cations, so they compare only between sites with like neighbours, and to about 0.03 electron. In our tests such counts followed large changes of a gradient, but not always those of about 10%.", "At Sr, Ag1, Ag2 and Ag3, a coarser mesh of k-points may change the gradient by up to a quarter, or by 0.04 × 10²¹ V/m² where it is small."]}, "run_times": {"this_property": ["r²SCAN single point with electric field gradients (9 atoms, 2,250 k-points): 17 s on 16 vCPUs (AMD EPYC).", "r²SCAN single point with electric field gradients (9 atoms, 980 k-points): 26 s on 4 vCPUs (AMD EPYC).", "r²SCAN single point (9 atoms, 486 k-points): 28 s on 4 vCPUs (AMD EPYC).", "Together these used 8.1 vCPU-minutes."]}}